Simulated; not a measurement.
{"material": "amorphous Bi₁₃Al₈Te₇₉ oxide", "nominal_atomic_percent": {"Al": 2.76, "Bi": 4.49, "O": 65.46, "Te": 27.29}, "how_its_cells_were_made": "The learned potential PET-MAD-S 1.6 cooled 6 melts of about 100 atoms (starting temperature 2800 to 3200 K) at 62 to 69 K/ps, with its pressure corrected to DFT's, to 45% of their starting temperature, and then to 300 K in a few ps. VASP, in r²SCAN+rVV10 without spin, then relaxed each glass's atoms and volume at 0 K. Springs kept the hot anions from pairing. So fast a quench leaves more disorder than a real glass has, and the composition may really crystallise or unmix.", "cell": "Number 5 of 6. One cell's values scatter about the glass's.", "atoms_in_the_cell": {"Al": 3, "Bi": 3, "O": 65, "Te": 28}, "structure": {"method": "A learned potential's quench, last relaxed in r²SCAN+rVV10 by our DFT code.", "cubic_cell_side_angstrom": 11.582, "positions_angstrom": {"Al": [[6.31, 8.55, 9.0], [5.87, 11.25, 8.43], [6.43, 10.28, 4.21]], "Bi": [[1.36, 10.65, 7.44], [9.11, 6.52, 10.02], [10.95, 2.0, 4.68]], "O": [[0.16, 1.12, 7.38], [3.99, 8.02, 4.15], [7.55, 7.68, 8.02], [4.31, 1.87, 1.86], [10.43, 5.67, 7.26], [2.86, 11.3, 9.63], [7.64, 11.13, 8.6], [7.32, 4.03, 3.03], [0.2, 10.39, 2.68], [11.27, 6.97, 5.07], [5.02, 8.22, 0.67], [6.94, 10.38, 0.52], [3.22, 9.43, 7.89], [4.18, 11.21, 0.31], [5.44, 1.03, 9.64], [5.4, 0.66, 7.03], [9.55, 0.36, 3.04], [10.8, 1.62, 10.31], [5.93, 9.56, 7.44], [1.46, 9.18, 0.44], [10.17, 10.45, 9.35], [3.42, 5.87, 6.54], [5.86, 2.18, 4.68], [7.77, 9.72, 3.18], [10.84, 3.98, 0.18], [1.94, 11.32, 5.37], [5.2, 5.88, 2.67], [8.64, 2.26, 4.77], [5.34, 10.0, 9.71], [5.48, 11.01, 2.84], [10.13, 8.28, 7.48], [11.45, 6.39, 11.17], [4.87, 3.39, 7.14], [11.12, 7.66, 2.26], [1.71, 2.46, 0.54], [9.45, 4.21, 9.51], [4.66, 10.34, 5.11], [5.91, 5.08, 5.25], [2.95, 2.23, 8.81], [8.77, 2.14, 0.63], [7.84, 4.4, 7.24], [2.7, 6.63, 10.56], [11.3, 10.98, 0.11], [7.33, 8.18, 10.5], [0.53, 3.78, 4.32], [10.2, 9.3, 4.21], [1.84, 1.34, 3.09], [0.97, 9.22, 9.34], [4.33, 4.88, 9.06], [1.34, 5.32, 1.29], [3.51, 4.5, 0.0], [10.31, 3.19, 6.54], [6.47, 8.62, 5.09], [9.04, 6.34, 0.53], [7.31, 11.45, 5.2], [9.98, 2.97, 2.81], [1.74, 3.55, 7.04], [9.26, 1.62, 8.36], [8.46, 6.77, 5.66], [0.77, 8.99, 6.16], [7.16, 5.37, 9.83], [2.75, 10.3, 2.84], [3.2, 3.51, 5.02], [4.81, 7.56, 9.23], [2.49, 5.72, 3.68]], "Te": [[10.67, 2.16, 0.61], [9.49, 10.15, 2.56], [6.9, 1.45, 6.08], [8.36, 8.44, 6.5], [8.97, 0.25, 9.77], [0.1, 7.33, 6.93], [7.72, 3.74, 9.08], [5.51, 4.08, 3.73], [3.24, 2.38, 6.87], [6.83, 8.47, 0.77], [4.54, 5.97, 10.59], [3.71, 1.3, 10.32], [10.78, 5.75, 1.32], [5.69, 0.26, 1.18], [3.25, 0.08, 4.08], [3.52, 9.33, 9.78], [0.32, 8.45, 3.8], [1.47, 10.88, 1.34], [4.8, 8.68, 6.03], [3.62, 6.92, 2.72], [5.05, 5.33, 7.18], [2.67, 2.82, 2.09], [11.35, 9.32, 10.76], [1.82, 4.8, 5.35], [9.26, 4.92, 5.99], [1.65, 5.0, 11.05], [11.05, 2.56, 8.32], [8.22, 2.21, 2.86]]}}, "density": {"method": "The volume that VASP's r²SCAN+rVV10 gave after the learned potential's quench.", "known_error": "It was 4% from the measured density (root mean square) in 45 oxide glasses and dense films.", "g_per_cm3": 5.69}, "thermal_conductivity": {"method": "Calculated by the harmonic theory of Allen and Feldman, in r²SCAN+rVV10 without spin, by our plane-wave PAW DFT code. That relaxed the cell's atoms again at its volume, to 0.003 eV/Å, and found its force constants by perturbation theory, at 500 eV and Γ. They were interpolated to 4×4×4 wavevectors, with the long-ranged forces of the Born charges. A mode's diffusivity sums its couplings to the others by the heat flux, and we gave that sum's delta function a Gaussian's standard deviation of 0.97 meV, which is four spacings of the lower half of the modes. The modes have Bose–Einstein statistics, and the structure is frozen at every temperature. Anharmonicity, the long free paths of sound waves, any electrons' heat and a film's interfaces are left out.", "known_error": "It usually reads low, and it failed its check on films. For about 55 bulk oxide glasses at room temperature, it gave a median 0.8 of the measured value, and 0.65 to 1.1 for eight in ten. About a quarter of those were measured as diffusivities, which we multiplied by our own heat capacities. For 19 oxide and nitride films the median was 0.8 too, but that range was 0.5 to 1.6, and it predicted the changes between one laboratory's films no better than assuming none. In–Zn and In–Ga–Zn oxides read 0.45 to 0.75, and no oxide of Hf or Zr could be checked. Other temperatures are nearly unchecked, and the cold values can be much lower still, as Si₃N₄'s was at 100 K.", "cautions": ["Some of these results are doubtful; see the notes after them."], "at_300_k_w_per_m_k": 0.504, "along_x_y_and_z_at_300_k_w_per_m_k": [0.502, 0.49, 0.519], "by_temperature_w_per_m_k": {"100 K": 0.281, "150 K": 0.366, "200 K": 0.427, "250 K": 0.472, "300 K": 0.504, "400 K": 0.544, "500 K": 0.567, "600 K": 0.581}, "notes_on_the_results": {"cautions": ["In this cell, some interpolated modes away from Γ are imaginary, and are left out."]}}, "dielectric_response": {"method": "Perturbation theory in r²SCAN+rVV10 by our DFT code, on a shifted 2×2×2 mesh, with the ions' part from the harmonic modes at Γ. One soft mode can dominate that part in a cell.", "known_error": "These weren't themselves checked against measurements. In 356 oxide cells both constants were a median 2% above those of a method in VASP, whose static constant erred by about 25% against measured oxides. That one was 1.6 to 1.8 times too high for five of nine films with much La or Zr, and only 0.4 to 0.6 of the four highest measured constants, those of Nb₂O₅, SrTa₂O₆, LaLuO₃ and a bismuth borate.", "electronic_dielectric_constant": 4.51, "static_dielectric_constant": 23.2, "mean_born_charges_e": {"Al": 3.27, "Bi": 4.43, "O": -2.19, "Te": 4.26}}, "run_times": ["r²SCAN+rVV10 relaxation, perturbation theory with a field and Allen–Feldman sums in our DFT code (99 atoms): 699 s on 16 vCPUs (AMD EPYC)."]}